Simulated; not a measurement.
{"formula": "SrCa4Mg5", "space_group": "P4/mmm", "property": "electric field gradients and quadrupole couplings", "method": {"name": "r²SCAN", "program": "dft", "known_error": "In our tests on 74 crystals, 83 quadrupole couplings of various elements lay typically 10% from the measured ones, and within 25% four times in five, though small ones can be far off."}, "notes": ["The gradients are for atoms at rest. Vzz is the tensor's principal value of largest size. A coupling is the size of eQVzz/h, for the isotope's tabulated quadrupole moment Q (Stone, IAEA, INDC(NDS)-0833, 2021). A site's number counts its element's sites in the structure's order."], "caution": "Some of these results are doubtful; see the notes after them.", "values": {"sites": {"Sr": {"Vzz_1e21_V_per_m2": -1.87, "asymmetry": 0.0, "isotope": "87Sr", "quadrupole_coupling_size_MHz": 13.8, "highest_NQR_line_MHz": 2.3}, "Ca1": {"Vzz_1e21_V_per_m2": 0.19, "asymmetry": 0.0, "isotope": "43Ca", "quadrupole_coupling_size_MHz": 0.191, "highest_NQR_line_MHz": 0.041}, "Ca2": {"Vzz_1e21_V_per_m2": 0.08, "asymmetry": 0.0, "isotope": "43Ca", "quadrupole_coupling_size_MHz": 0.079, "highest_NQR_line_MHz": 0.017}, "Mg1": {"Vzz_1e21_V_per_m2": 0.03}, "Mg2": {"Vzz_1e21_V_per_m2": -0.03}, "Mg3": {"Vzz_1e21_V_per_m2": -0.05, "asymmetry": 0.0, "Vzz_axis": "along c", "isotope": "25Mg", "quadrupole_coupling_size_MHz": 0.252, "highest_NQR_line_MHz": 0.076}}}, "structure": {"cell": {"a": 4.011, "c": 20.143}, "sites": [["Sr", "1a", 0, 0, 0], ["Ca", "2g", 0, 0, 0.2074], ["Ca", "2g", 0, 0, 0.4026], ["Mg", "1d", 0.5, 0.5, 0.5], ["Mg", "2h", 0.5, 0.5, 0.1123], ["Mg", "2h", 0.5, 0.5, 0.3049]], "relaxed_in": "r²SCAN", "starting_structure": "a calculated one from the Alexandria database"}, "ground_state": {"method": "r²SCAN", "program": "dft", "energy_above_hull_meV_per_atom": 28, "magnetic_order": "none"}, "notes_on_the_results": {"notes": ["At Mg1, a coarser mesh of k-points changes the gradient by 81%.", "At Mg2, a coarser mesh of k-points changes the gradient by 102%.", "At Mg3, a coarser mesh of k-points changes the gradient by 47%.", "At Sr, Ca1 and Ca2, a coarser mesh of k-points may change the gradient by up to a quarter, or by 0.04 × 10²¹ V/m² where it is small.", "At Mg1 the asymmetry comes out as 0.00, with Vzz along c, and 25Mg's coupling and highest NQR line as 0.16 and 0.048 MHz. Only Vzz is given as a value, and it shows only that the gradient is near zero, since in a metal so small a one may be mostly the k-mesh's noise.", "At Mg2 the asymmetry comes out as 0.00, with Vzz along c, and 25Mg's coupling and highest NQR line as 0.121 and 0.036 MHz. Only Vzz is given as a value, and it shows only that the gradient is near zero, since in a metal so small a one may be mostly the k-mesh's noise."]}, "run_times": {"this_property": ["r²SCAN single point with electric field gradients, 2 runs (10 atoms): 7 s (576 k-points) and 12 s (1,200 k-points) on 16 vCPUs (AMD EPYC)."]}}